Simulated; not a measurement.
{"step": "HI* → H* + I*", "covered_by": "O*, 12 in the cell, or 11.8 a nm²", "face": "Ru(0001)", "about": "Part of a network of reactions for the thermal atomic layer deposition of Ru on itself. The slab was cut from the crystal at rev-vdW-DF2's lattice (a = 2.711, c = 4.276 Å), and is 6.4 Å thick, with its lowest 50% of atoms held. In rev-vdW-DF2's tests of this slab with Cl, CO and an adatom, a finer k-mesh than the energies' moved an energy of adsorption by up to 0.01 eV (0.5%), a wider cell (where the site was the same) by 0.01 eV (0.6%), and more held layers by 0.07 eV (3.3%), where the percentages are of those energies' mean size.", "method": "Plane-wave PAW DFT in our DFT code. rev-vdW-DF2 made the structures and vibrations, from starts that learned potentials proposed, and r²SCAN+rVV10, optB88-vdW and RPBE are single points on those structures. optB88-vdW is close kin to rev-vdW-DF2, so their agreement shows little. RPBE has no dispersion, so it binds large fragments too weakly, to the slab and to each other. A star marks what is adsorbed. Energies are electronic, with no zero-point energy unless they say so. PET-MAD ran with D3 dispersion. The slab is Ru64, with its lowest 32 atoms held, in a cell of 1.02 nm² by 22.5 Å, with a dipole correction. Its k-mesh is 2×2 shifted for structures and 3×3 shifted for energies, which are extrapolated from a Gaussian smearing of 0.2 eV. Each energy had a search for lower electronic states. rev-vdW-DF2's also tested for a magnet, and the other methods have spin only where it found one. In a bond or a structure the slab's atoms are marked (s) and the layer's (l), and z is from the slab's highest atom under the layer alone. Atoms count as bonded within 1.22 times the sum of their covalent radii plus 0.1 Å, and hollows of different stacking aren't told apart. Wavenumbers are with the slab held still, so by the reduced mass the stretch of a bond to one of its atoms is too low, by up to about half where that atom is much the lighter. The layer is held still too, so the stretch of a heavy atom's bond to one of its light atoms can be several times too low. The layer's copies are spectators, and whatever the equation names is added to them. Every structure has that same count, which stay whole on the slab but are arranged anew, and its energy is taken against the layer alone, as its own search arranged it, which needn't be the lowest way. What is added can squeeze the spectators into the rest of a small cell, which can cost more than on a wide face at this coverage. Only a metal atom that is added, bare or in a complex, may bond to spectators, and not if one of its ligands is their like. Any other bond to one counts as another species, and so as another step. Whether such a layer would form, or last at a process's temperature, isn't tested here. Each reactant and product is at its lowest found, in a cell of its own with the whole layer.", "the_layer_alone_in_rev-vdW-DF2": {"copies_by_their_bonds": {"O to 3 Ru": 12}}, "search": "The learned potential PET-MAD began 18 scans and 40 guesses with the bonds half made, tried tops in 80 further arrangements of the spectators, and refined the lowest. DFT tried 2 of its lowest paths, and a lower one may exist. Moves between sites, of the spectators too, are taken to be faster than the step.", "known_errors": ["Against 15 barriers of small molecules on Ru, Rh, Ir and NiAl, derived from measurements (three are those of functionals that match molecular beams, one of them RPBE), the mean absolute error was 0.41 eV (46% of the mean size) in rev-vdW-DF2, 0.50 (55%) in r²SCAN+rVV10, 0.35 (39%) in optB88-vdW and 0.16 (18%) in RPBE. On average rev-vdW-DF2 put the 7 from the gas 0.56 eV (77%) too low, the 5 splittings on the surface 0.29 eV (31%) too low and the 3 recombinations 0.28 eV (22%) too high. In rev-vdW-DF2, 29 differences between them of over 0.2 eV (0.87 on average) were 58% off, and 86% had the right sign. So rev-vdW-DF2 missed our pass mark (0.2 eV and 25%, with differences under 50% off and 85% right in sign). RPBE met it. Trends between faces are barely tested. No measured case had a halogen, a precursor or a large ligand, or was on Mo or a silicide.", "That check is of clean faces. Among spectators only two values were checked, water's binding among O on Ru and CO's barrier to burning among O on Rh (with 0.44 of a layer, against the measured 0.5), and the mean absolute error was 0.18 eV (20% of the mean size) in rev-vdW-DF2, 0.33 (37%) in r²SCAN+rVV10, 0.18 (21%) in optB88-vdW and 0.27 (30%) in RPBE. These are too few for a pass.", "A lower arrangement may exist. A fragment that is no step's reactant has seldom had such a start.", "Of 161 random states and tops on covered faces, a search twice as long from another seed found one lower by over 0.1 eV for 29 (18%), by 1.12 eV at most, and only a higher one for 25. It found one for 1 of the 2 that had none.", "In 14 random cases with no spin in the narrower cells, VASP's r²SCAN+rVV10 gave the saddles' heights over their two ends within 0.008 eV of this program's on average (1.0% of their mean size), and 0.04 eV at worst."], "outcome": "The top is a saddle that was converged on DFT's forces, with a negative curvature along its mode. DFT relaxations from its two sides gave the structures before and after it. Those could stop at 0.05 eV/Å, so either may be a shelf and no true minimum. The saddle's mode hardly changes the reacting I–H distance, so it's mainly another motion, such as a turn, a slide or an approach to the slab.", "top_above_the_reactants_eV": {"covered": {"rev-vdW-DF2": 0.23, "r²SCAN+rVV10": 0.24, "optB88-vdW": 0.24, "RPBE": 0.24, "range": "0.01 eV, 4% of their mean size (0.01 eV without RPBE)"}}, "top_above_the_free_molecule_eV": {"covered": {"rev-vdW-DF2": -0.33, "r²SCAN+rVV10": -0.48, "optB88-vdW": -0.34, "RPBE": 0.44, "range": "0.92 eV, 231% of their mean size (0.15 eV without RPBE)", "signs": "differ, but only by RPBE's"}}, "top_above_the_products_eV": {"covered": {"rev-vdW-DF2": 1.0, "r²SCAN+rVV10": 1.23, "optB88-vdW": 0.9, "RPBE": 0.84, "range": "0.39 eV, 39% of their mean size (0.33 eV without RPBE)"}}, "reaction_energy_eV": {"covered": {"rev-vdW-DF2": -0.77, "r²SCAN+rVV10": -0.99, "optB88-vdW": -0.65, "RPBE": -0.61, "range": "0.38 eV, 50% of their mean size (0.34 eV without RPBE)", "signs": "agree"}, "clean": {"rev-vdW-DF2": -2.42, "r²SCAN+rVV10": -2.64, "optB88-vdW": -2.32, "RPBE": -2.24}}, "rates": {"about": "By transition-state theory, at kT/h over the highest in free energy of the top and the two sides, with no tunnelling, diffusion or count of equivalent paths. Where two fragments meet, a constant is per site, and is to be multiplied by both coverages. The adsorbate's atoms vibrate harmonically on a rigid slab, with imaginary modes and those under 50 cm⁻¹ raised to that, which understates the entropy of what is loosely bound. They leave out the layer's own vibrations and the entropy of its arrangements.", "°C": [200, 300, 400], "forward": {"rev-vdW-DF2_zero_point_change_to_the_top_eV": -0.06, "rev-vdW-DF2_prefactor_over_the_top_at_300_°C_per_s": "1.0e+13", "log10_rate_constant_per_s": {"rev-vdW-DF2": [11.2, 11.5, 11.8], "r²SCAN+rVV10": [11.0, 11.4, 11.7], "optB88-vdW": [11.0, 11.4, 11.7], "RPBE": [11.1, 11.5, 11.7], "range": [0.2, 0.1, 0.1], "range_without_RPBE": [0.2, 0.1, 0.1]}}, "backward": {"rev-vdW-DF2_zero_point_change_to_the_top_eV": -0.07, "rev-vdW-DF2_prefactor_over_the_top_at_300_°C_per_s": "5.8e+13", "log10_rate_constant_per_s": {"rev-vdW-DF2": [3.7, 5.5, 6.8], "r²SCAN+rVV10": [1.3, 3.5, 5.1], "optB88-vdW": [4.8, 6.5, 7.6], "RPBE": [5.4, 6.9, 8.0], "range": [4.1, 3.4, 2.9], "range_without_RPBE": [3.5, 3.0, 2.5]}}, "from_the_gas": {"about": "Of an ideal gas that is trapped at every collision, and then either leaves or takes this step, on 15 sites a nm². It assumes a free way to where the path begins, which may be a ready hole in the layer, so the real chance may be orders of magnitude lower.", "collisions_per_site_and_s_at_10_Pa": [7100.0, 6500.0, 6000.0], "log10_chance_per_collision_if_the_way_in_is_free": {"rev-vdW-DF2": [0.0, 0.0, -0.1], "r²SCAN+rVV10": [0.0, 0.0, 0.0], "optB88-vdW": [0.0, 0.0, -0.1], "RPBE": [-6.6, -5.7, -5.0], "range": [6.6, 5.7, 5.0], "range_without_RPBE": [0.0, 0.0, 0.1]}}}, "in_rev-vdW-DF2": {"apart": {"HI*": "I to 1 Ru", "H*": "H to 3 Ru", "I*": "I to 3 Ru"}, "along_the_path": {"before": {"eV_against_the_top_on_the_structures_mesh": -0.18, "parting_I1–H2_Å": 1.64, "bonded": "I to 1 Ru"}, "top": {"eV_against_the_top_on_the_structures_mesh": 0.0, "parting_I1–H2_Å": 1.71, "bonded": "I to 1 Ru"}, "after": {"eV_against_the_top_on_the_structures_mesh": -0.48, "parting_I1–H2_Å": 2.56, "bonded": "I to 1 Ru; H to 3 Ru"}}, "at_the_top": {"bonds_to_the_slab_Å": {"I1–Ru(s)": [2.81]}, "own_bonds_Å": {"I1–H2": 1.71}, "bader_charge_e": 0.18, "bader_charges_e": {"I1": 0.17, "H2": 0.01}, "work_function_eV": {"the_layer_alone": 6.48, "with_it": 5.87}, "wavenumbers_cm-1": "490i 46 47 89 184 1588", "to_the_nearest_spectators_Å": ["H2–O(l) 2.79", "H2–O(l) 2.83", "I1–O(l) 3.42"], "structure_Å": "I1 0.00 0.00 2.71; H2 1.30 0.77 1.91; Ru(s) 0.01 -0.03 -0.10; O(l) 4.01 0.76 1.24; O(l) 2.67 3.14 1.21; O(l) -2.63 -1.57 1.19"}}, "notes": ["The clean face's top is no saddle.", "In RPBE the reactant lies above the free molecule at this structure, so barriers and rates from that state mean little there."], "doubts": ["The barrier to getting through the layer from the gas has no estimate here, and may be what limits this step.", "Some of these results are doubtful; see the notes after them."], "notes_on_the_results": {"doubts": ["In rev-vdW-DF2 2 of 3 starts of HI* on the clean face didn't stay as they were. The lowest of those became H* + I*, 2.30 eV below the given state, which may be short-lived."]}, "run_times": ["a search for a fragment's layers with the learned potential PET-MAD (82 atoms): 707 s on 16 vCPUs (AMD EPYC).", "anneals by molecular dynamics, and relaxations with a learned potential, and not DFT (76 atoms): 113 s on one shared H100.", "relaxations with a learned potential, and not DFT (76 atoms): 1 s on one shared H100.", "rev-vdW-DF2 relaxation of a slab in our DFT code, 4 runs (76 atoms): 34 to 38 s each on 16 vCPUs (AMD EPYC).", "rev-vdW-DF2 single point on a slab in our DFT code, with a search for lower electronic states, 3 runs (76 to 78 atoms): 17 to 552 s each on 16 vCPUs (AMD EPYC, Intel Xeon).", "a search for a fragment's poses with the learned potential PET-MAD (66 atoms): 152 s on 16 vCPUs (AMD EPYC).", "a search for a step's saddles with the learned potential PET-MAD, 2 runs (66 to 78 atoms): 590 to 1,505 s each on 16 vCPUs (AMD EPYC, Intel Xeon).", "a search for a fragment's poses among spectators with the learned potential PET-MAD (78 atoms): 387 s on 16 vCPUs (Intel Xeon).", "rev-vdW-DF2 search for a saddle and its ends in our DFT code, with the learned potential PET-MAD choosing the steps (78 atoms): 873 s on 16 vCPUs (AMD EPYC).", "r²SCAN+rVV10 single point on a slab in our DFT code, with a search for lower electronic states, 2 runs (76 to 78 atoms): 132 to 145 s each on 16 vCPUs (AMD EPYC).", "optB88-vdW single point on a slab in our DFT code, with a search for lower electronic states, 2 runs (76 to 78 atoms): 44 to 57 s each on 16 vCPUs (AMD EPYC).", "RPBE single point on a slab in our DFT code, with a search for lower electronic states, 2 runs (76 to 78 atoms): 33 to 81 s each on 16 vCPUs (AMD EPYC, Intel Xeon).", "rev-vdW-DF2 force constants of an adsorbate by finite differences in our DFT code (78 atoms): 145 s on 16 vCPUs (AMD EPYC)."]}